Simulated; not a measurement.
{"material": "amorphous Ge₄₄Zr₃₁Nb₁₈Si₇ oxide", "nominal_atomic_percent": {"Ge": 14.24, "Nb": 5.83, "O": 67.64, "Si": 2.27, "Zr": 10.03}, "how_its_cells_were_made": "The learned potential PET-MAD-S 1.6 cooled 6 melts of about 100 atoms (starting temperature 3500 to 4200 K) at 76 to 92 K/ps, with its pressure corrected to DFT's, to 45% of their starting temperature, and then to 300 K in a few ps. VASP, in r²SCAN+rVV10 without spin, then relaxed each glass's atoms and volume at 0 K. Springs kept the hot anions from pairing. So fast a quench leaves more disorder than a real glass has, and the composition may really crystallise or unmix.", "cell": "Number 5 of 6. One cell's values scatter about the glass's.", "atoms_in_the_cell": {"Ge": 15, "Nb": 6, "O": 69, "Si": 2, "Zr": 10}, "structure": {"method": "A learned potential's quench, last relaxed in r²SCAN+rVV10 by our DFT code.", "cubic_cell_side_angstrom": 11.282, "positions_angstrom": {"Ge": [[10.22, 9.9, 10.48], [6.56, 3.14, 3.32], [1.08, 5.95, 0.1], [5.16, 3.7, 0.26], [1.44, 1.69, 3.26], [4.84, 3.63, 6.16], [5.91, 0.8, 4.92], [5.07, 6.36, 4.89], [7.96, 0.33, 9.61], [6.24, 4.62, 8.75], [7.44, 7.99, 6.12], [11.03, 1.16, 6.51], [3.79, 6.95, 8.44], [4.47, 9.47, 6.04], [9.59, 4.93, 7.89]], "Nb": [[1.99, 2.45, 0.14], [4.73, 0.1, 0.05], [6.06, 6.27, 1.82], [2.13, 10.25, 9.8], [10.37, 7.75, 4.54], [4.93, 9.22, 2.88]], "O": [[4.44, 8.06, 4.85], [5.24, 10.49, 4.51], [6.46, 10.98, 10.38], [1.1, 2.13, 7.05], [4.62, 7.88, 1.33], [4.21, 10.58, 9.59], [7.33, 1.04, 5.85], [7.74, 5.5, 8.72], [4.27, 8.44, 7.63], [2.79, 0.78, 11.04], [10.96, 8.09, 6.54], [1.28, 4.56, 1.19], [4.82, 5.94, 3.23], [2.07, 0.09, 8.34], [6.26, 3.56, 7.31], [0.34, 3.15, 3.42], [6.07, 1.46, 3.3], [2.35, 6.32, 7.63], [9.53, 3.31, 8.48], [9.37, 0.16, 10.58], [0.11, 5.05, 7.31], [1.34, 5.61, 9.71], [6.73, 6.53, 5.53], [9.99, 6.4, 8.86], [9.18, 8.63, 11.05], [9.69, 0.63, 7.55], [2.57, 2.23, 2.09], [4.63, 1.85, 5.64], [6.31, 9.25, 6.48], [1.71, 8.62, 9.05], [6.08, 3.91, 1.83], [11.24, 10.8, 5.87], [8.26, 3.14, 3.63], [5.08, 5.52, 0.38], [5.88, 3.96, 4.7], [10.04, 2.29, 5.6], [4.73, 11.0, 7.09], [7.59, 6.65, 0.28], [6.18, 3.6, 10.13], [8.78, 8.85, 5.26], [3.07, 9.5, 3.05], [10.73, 6.44, 0.29], [7.65, 5.77, 2.69], [2.11, 1.13, 4.8], [3.4, 3.15, 7.27], [10.49, 9.22, 8.83], [9.62, 7.95, 2.84], [10.43, 5.94, 4.62], [0.66, 0.18, 2.93], [3.81, 7.38, 10.11], [10.04, 4.63, 2.22], [6.4, 8.08, 2.89], [5.2, 1.81, 0.4], [0.54, 10.38, 10.91], [2.81, 10.16, 5.83], [3.43, 3.6, 11.15], [5.3, 10.59, 1.65], [2.09, 7.18, 0.8], [4.82, 5.55, 8.46], [7.43, 1.7, 8.77], [0.12, 2.42, 0.91], [4.14, 5.28, 5.9], [8.82, 4.48, 6.29], [0.72, 8.41, 4.07], [1.33, 2.91, 9.71], [8.42, 7.93, 7.55], [3.13, 9.56, 0.17], [6.38, 8.13, 9.38], [7.93, 10.29, 8.41]], "Si": [[0.03, 3.73, 1.85], [3.4, 7.95, 0.26]], "Zr": [[9.65, 9.77, 7.12], [9.18, 6.53, 1.54], [9.75, 3.99, 4.46], [1.67, 4.06, 8.15], [8.15, 7.39, 9.68], [2.97, 0.98, 6.7], [0.5, 7.18, 8.14], [8.29, 2.37, 7.1], [5.83, 9.82, 8.57], [1.58, 10.19, 4.19]]}}, "density": {"method": "The volume that VASP's r²SCAN+rVV10 gave after the learned potential's quench.", "known_error": "It was 4% from the measured density (root mean square) in 45 oxide glasses and dense films.", "g_per_cm3": 4.3}, "thermal_conductivity": {"method": "Calculated by the harmonic theory of Allen and Feldman, in r²SCAN+rVV10 without spin, by our plane-wave PAW DFT code. That relaxed the cell's atoms again at its volume, to 0.003 eV/Å, and found its force constants by perturbation theory, at 500 eV and Γ. They were interpolated to 4×4×4 wavevectors, with the long-ranged forces of the Born charges. A mode's diffusivity sums its couplings to the others by the heat flux, and we gave that sum's delta function a Gaussian's standard deviation of 1.1 meV, which is four spacings of the lower half of the modes. The modes have Bose–Einstein statistics, and the structure is frozen at every temperature. Anharmonicity, the long free paths of sound waves, any electrons' heat and a film's interfaces are left out.", "known_error": "It usually reads low, and it failed its check on films. For about 55 bulk oxide glasses at room temperature, it gave a median 0.8 of the measured value, and 0.65 to 1.1 for eight in ten. About a quarter of those were measured as diffusivities, which we multiplied by our own heat capacities. For 19 oxide and nitride films the median was 0.8 too, but that range was 0.5 to 1.6, and it predicted the changes between one laboratory's films no better than assuming none. In–Zn and In–Ga–Zn oxides read 0.45 to 0.75, and no oxide of Hf or Zr could be checked. Other temperatures are nearly unchecked, and the cold values can be much lower still, as Si₃N₄'s was at 100 K.", "at_300_k_w_per_m_k": 0.771, "along_x_y_and_z_at_300_k_w_per_m_k": [0.754, 0.826, 0.733], "by_temperature_w_per_m_k": {"100 K": 0.406, "150 K": 0.55, "200 K": 0.648, "250 K": 0.719, "300 K": 0.771, "400 K": 0.838, "500 K": 0.877, "600 K": 0.901}}, "dielectric_response": {"method": "Perturbation theory in r²SCAN+rVV10 by our DFT code, on a shifted 2×2×2 mesh, with the ions' part from the harmonic modes at Γ. One soft mode can dominate that part in a cell.", "known_error": "These weren't themselves checked against measurements. In 356 oxide cells both constants were a median 2% above those of a method in VASP, whose static constant erred by about 25% against measured oxides. That one was 1.6 to 1.8 times too high for five of nine films with much La or Zr, and only 0.4 to 0.6 of the four highest measured constants, those of Nb₂O₅, SrTa₂O₆, LaLuO₃ and a bismuth borate.", "electronic_dielectric_constant": 3.61, "static_dielectric_constant": 13.9, "mean_born_charges_e": {"Ge": 3.66, "Nb": 5.76, "O": -2.13, "Si": 3.38, "Zr": 5.05}}, "run_times": ["r²SCAN+rVV10 relaxation, perturbation theory with a field and Allen–Feldman sums in our DFT code (102 atoms): 549 s on 16 vCPUs (AMD EPYC)."]}